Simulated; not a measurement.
{"formula": "Zn2Si2AsP3", "space_group": "C2", "property": "elastic stiffness", "method": {"name": "r²SCAN, from the stresses under strains of about 1% with the atoms relaxed, at 0 K", "program": "dft", "known_error": "In our tests of r²SCAN on semiconductors and insulators without moments, the bulk modulus was typically 6% from the measured one (167 crystals), and the shear modulus 4%, mostly too high (57)."}, "notes": ["The constants are the independent ones, in Voigt's notation, with x along a and y in the plane of a and b.", "The first three moduli are a polycrystal's, as Hill's means of Reuss's and Voigt's bounds, and they give the sound speeds and the Debye temperature. The hydrostatic bulk modulus is a single crystal's, in the limit of zero pressure. The minimum conductivity is Cahill's estimate of what vibrations alone would carry in the same solid fully disordered, at high temperature, and isn't the crystal's.", "An elastically stable crystal can still have unstable vibrations.", "The remaining notes are on the crystal's structure and ground state.", "The gap in r²SCAN is typically 20 to 30% too narrow, by our tests."], "values": {"bulk_modulus_GPa": 89.3, "shear_modulus_GPa": 56.9, "young_modulus_GPa": 141, "poisson_ratio": 0.24, "elastically_stable": true, "elastic_constants_GPa": {"C11": 165, "C12": 63.5, "C13": 41.1, "C22": 142, "C23": 60.9, "C33": 165, "C44": 71.1, "C55": 50.4, "C66": 73.7, "C15": -17.7, "C25": 2.3, "C35": 16.3, "C46": 0.5}, "density_g_per_cm3": 3.77, "hydrostatic_bulk_modulus_GPa": 89.3, "bulk_modulus_bounds_GPa": [89.3, 89.3], "shear_modulus_bounds_GPa": [54.2, 59.5], "universal_anisotropy_index": 0.49, "bulk_over_shear_modulus": 1.57, "young_moduli_along_x_y_z_GPa": [127, 105, 131], "linear_compressibilities_along_x_y_z_per_TPa": [3.64, 3.79, 3.77], "longitudinal_sound_speed_km_per_s": 6.61, "transverse_sound_speed_km_per_s": 3.88, "mean_sound_speed_km_per_s": 4.3, "debye_temperature_K": 476, "minimum_lattice_thermal_conductivity_W_per_m_K": 1.1}, "structure": {"cell": {"a": 11.867, "b": 5.424, "c": 5.443, "beta": 116.99}, "sites": [["Zn", "4c", 0.1287, 0, 0.8704], ["Si", "4c", 0.1269, 0.5136, 0.3824], ["As", "2a", 0, 0.2698, 0], ["P", "2b", 0, 0.7427, 0.5], ["P", "4c", 0.2499, 0.7595, 0.268]], "relaxed_in": "r²SCAN", "starting_structure": "a calculated one from the Materials Project"}, "ground_state": {"method": "r²SCAN", "program": "dft", "energy_above_hull_meV_per_atom": 4, "magnetic_order": "none"}, "run_times": {"this_property": ["r²SCAN relaxation in a fixed cell for the elastic constants, 8 runs (8 atoms, 128 k-points): from 10 s (4 steps) to 31 s (5 steps) on 16 vCPUs (AMD EPYC), summing to 2.6 min."]}}